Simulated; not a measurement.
{"formula": "FeF2", "space_group": "Pbca", "property": "relaxed structure and formation energy", "method": {"name": "r²SCAN+U (U = 2.5 eV on Fe)", "program": "dft", "known_error": "On oxides and halides with a U in our tests, it missed measured formation enthalpies by 0.03 eV per atom and volumes by 1% on average. Its competing phases and elements may have used any of our builds. Put on one zero, their energies agreed within 0.13 meV per atom in nine of ten, but about one magnetic run in fifty ended in another state."}, "notes": ["A learned potential took the relaxation's first steps, and DFT finished it. No distortion of lower symmetry was looked for, except any that an order of spins or orbitals brings, so the crystal may be unstable against one.", "The hull is built from a list of measured and predicted phases of these elements, in the same method. Most of those were relaxed by a learned potential and then loosely by DFT, which in a few left the potential's cell as it was.", "The energies of the metals with a U, and of O₂, F₂ and Cl₂, each have a shift that is fitted to measured formation enthalpies.", "In our tests on fluorides of Cr and Co, the method favoured the metal's higher valence by about 0.2 eV per metal atom, which bears on the energy above the hull.", "The formation energy is relative to Fe's fitted energy and F₂'s fitted energy.", "In our tests on five chlorides and bromides, the gap in r²SCAN with a U was up to 1.5 eV too narrow. We have tested no fluoride, whose gap may be several eV too narrow.", "r²SCAN+U can choose the wrong magnetic order, or give one to a crystal that really has none.", "With a U, an order of the d orbitals can distort a crystal far more than it really does."], "caution": "Some of these results are doubtful; see the notes after them.", "values": {"formation_energy_eV_per_atom": -2.508, "energy_above_hull_meV_per_atom": 29, "band_gap_eV": 2.97, "gap_is_direct": true, "least_direct_gap_eV": 2.97, "density_g_per_cm3": 4.6, "volume_Å3_per_atom": 11.29, "magnetic_order": "antiferromagnetic", "kind_of_order_is_decided_in_this_method": true, "net_moment_μB_per_formula_unit": 0.0, "dimensions_of_bonding": 3, "is_polar": false, "nearest_neighbours_Å": {"Fe–F": 2.03}, "neighbours": {"Fe": "6 F (2 at 2.03, 2 at 2.13 and 2 at 2.14 Å) [FeF₆ octahedron, angles 80 to 100°]", "F": "3 Fe (1 at 2.03, 1 at 2.13 and 1 at 2.14 Å)"}, "shortest_distances_of_other_pairs_Å": {"Fe–Fe": 3.61}, "lowest_mixture_of_other_formulas": [{"formula": "FeF3", "space_group": "R-3c", "share_of_atoms": 0.889, "formation_energy_eV_per_atom": -2.638, "structure_is_from": "the Materials Project"}, {"formula": "Fe", "share_of_atoms": 0.111}], "energy_above_that_mixture_meV_per_atom": -163}, "measured": ["Measured on FeF2 (rutile, P42/mnm): density 4.28 g/cm³.", "Measured on FeF2 (rutile type, P42/mnm): formation enthalpy -705.8 kJ/mol (298 K).", "Measured on FeF2 (rutile, P42/mnm): formation enthalpy -2.43 eV/atom.", "Measured on FeF2 (P42/mnm): formation enthalpy -711.3 kJ/mol (298 K).", "Measured on FeF2 (amorphous): saturation moment per atom 1.3 μB (film, approximate; saturated at high field, below 21 K, magnetization).", "Measured on FeF2 (P42/mnm): volume 12.16 Å³/atom (diffraction)."], "structure": {"cell": {"a": 5.074, "b": 5.201, "c": 5.132}, "sites": [["Fe", "4a", 0, 0, 0], ["F", "8c", 0.1676, 0.1555, 0.3479]], "relaxed_in": "r²SCAN+U (U = 2.5 eV on Fe)", "before_relaxation": {"source": "a calculated one from the Alexandria database", "space_group": "Pa-3", "cell": {"a": 5.197}, "sites": [["Fe", "4a", 0, 0, 0], ["F", "8c", 0.3409, 0.3409, 0.3409]]}}, "notes_on_the_results": {"notes": ["The crystal's relaxation began in space group Pa-3 with 12 atoms in the primitive cell, and didn't keep that symmetry.", "Through its 6 F, Fe shares corners with 12 Fe (Fe–F–Fe 118 to 122°).", "The crystal lies 29 meV per atom above another structure of this formula, a measured one (COD 9007536) in space group P4_2/mnm. That structure has a formation energy of −2.537 eV per atom and 12.3 Å³ per atom, and is listed with 6 atoms in its primitive cell. On its own mesh of k-points, that structure's gap is 2.9 eV in r²SCAN+U (a full calculation may find another magnetic order, and a gap that differs by about 1 eV).", "The lowest calculated mixture of competing phases rests on the fitted energy of Fe, with which that metal's compounds are usually off by 0.1 eV for each of its atoms, and seldom by over 0.3. Alloys and other metal-rich compounds of Fe are left out in r²SCAN+U, and one of them might lower the mixture.", "Occupations of the d shells' natural orbitals, out of 1 for each spin, with U = 2.5 eV on Fe: Fe, majority 1.00 × 4, 0.99 and minority 0.99, 0.09, 0.06, 0.03, 0.02.", "The electrons with a U may settle in several states, and this is the lowest that a search found in this cell. The orbitals with a U have less symmetry than the starting structure, and the atoms were free to follow.", "The band gap is direct, at Γ."]}, "run_times": {"relaxation_and_ground_state": ["The learned potential PET-OMat, first guess at the structure, which DFT may not use (12 atoms): 9 s on 4 vCPUs (AMD EPYC).", "r²SCAN+U single point (12 atoms, 5×5×5 k-mesh, spin-polarised): 17 s on 4 vCPUs (Intel Xeon).", "r²SCAN+U search for the lowest filling of the orbitals, 3 runs (12 atoms, 3×3×3 k-mesh, spin-polarised, light settings): 3.0 to 5.5 min each on 4 vCPUs (Intel Xeon), summing to 12 min.", "r²SCAN+U single point, 20 runs: from 8 s (12 atoms, 36 k-points, spin-polarised, light settings) to 71 s (12 atoms, 96 k-points, spin-polarised) on 4 vCPUs, summing to 9.5 min.", "r²SCAN+U single point, 6 runs (spin-polarised): from 15 s to 34 s (both of those: 24 atoms, 48 k-points, light settings) on 16 vCPUs (Intel Xeon), summing to 2.5 min.", "r²SCAN+U relaxation (12 atoms, 5×5×5 k-mesh, spin-polarised, 6 steps): 39 s on 4 vCPUs (Intel Xeon).", "r²SCAN+U relaxation, 3 runs (12 atoms, spin-polarised): from 15 s (250 k-points, 2 steps) to 51 s (96 k-points, 15 steps) on 16 vCPUs, summing to 88 s.", "r²SCAN+U single point with band energies, 2 runs (12 atoms, 250 k-points, spin-polarised): 19 s (bands at 138 k-points) and 22 s (bands at 5 k-points) on 16 vCPUs (Intel Xeon).", "Together these used 2.8 vCPU-hours."]}}